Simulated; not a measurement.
{"formula": "Mg3PtAl3Sn2", "space_group": "P-62m", "property": "electric field gradients and quadrupole couplings", "method": {"name": "r²SCAN", "program": "dft", "known_error": "These runs use's own PAW data, which differ from the ground state's."}, "notes": ["The gradients are for atoms at rest. Vzz is the tensor's principal value of largest size. A coupling is the size of eQVzz/h, for the isotope's tabulated quadrupole moment Q (Stone, IAEA, INDC(NDS)-0833, 2021).", "Spin–orbit coupling is left out, which can move the gradients at and beside Pt and Sn. In our tests it moved some heavy elements' by next to nothing, and Bi's in Bi₂Se₃ by over half.", "We haven't compared a gradient at Pt with measurement, so the known error doesn't cover it.", "The remaining notes are on the crystal's structure and ground state.", "r²SCAN puts grey tin, the reference for Sn, about 0.1 eV per atom too far below white tin, the metal (against the real difference in Mehl et al., arXiv:2010.07168). So a metal's formation energy can be about 0.1 eV too high for each Sn atom, as our fit to measured intermetallics also finds, with a wide scatter. That changes its energy above the hull only where elemental Sn is a competing phase."], "caution": "Some of these results are doubtful; see the notes after them.", "structure": {"cell": {"a": 7.142, "c": 4.057}, "sites": [["Mg", "3f", 0.3743, 0, 0], ["Pt", "1a", 0, 0, 0], ["Al", "3g", 0.7721, 0, 0.5], ["Sn", "2d", "1/3", "2/3", 0.5]], "relaxed_in": "r²SCAN", "starting_structure": "a calculated one from the Alexandria database"}, "values": {"sites": {"Mg": {"Vzz_1e21_V_per_m2": -1.19, "asymmetry": 0.08, "isotope": "25Mg", "quadrupole_coupling_size_MHz": 5.74, "highest_NQR_line_MHz": 1.72}, "Pt": {"Vzz_1e21_V_per_m2": 1.87, "asymmetry": 0.0, "Vzz_axis": "along c"}, "Al": {"Vzz_1e21_V_per_m2": -1.99, "asymmetry": 0.57, "isotope": "27Al", "quadrupole_coupling_size_MHz": 7.05, "highest_NQR_line_MHz": 2.0}, "Sn": {"Vzz_1e21_V_per_m2": 2.49, "asymmetry": 0.0}}}, "ground_state": {"method": "r²SCAN", "program": "dft", "energy_above_hull_meV_per_atom": 49, "magnetic_order": "none"}, "notes_on_the_results": {"notes": ["At Pt, a coarser mesh of k-points changes the gradient by 7%.", "By Löwdin's projections in the DFT code, Pt's d orbitals hold 9.11 electrons, and dxy + dx²−y² − (dxz + dyz)/2 − dz² is +0.12, with z along the axis of Vzz. These counts move charge from anions to cations, so they compare only between sites with like neighbours, and to about 0.03 electron. A positive imbalance makes Vzz more positive, but uneven p orbitals, which aren't counted, often outweigh it.", "The gradient at Pt is what is left of large parts that cancel.", "At Mg, Al and Sn, a coarser mesh of k-points may change the gradient by up to a quarter, or by 0.04 × 10²¹ V/m² where it is small."]}, "run_times": {"this_property": ["r²SCAN single point with electric field gradients (9 atoms, 2,880 k-points): 2.3 min on 4 vCPUs (Intel Xeon).", "r²SCAN single point with electric field gradients on a coarser k-mesh as a check (9 atoms, 1,296 k-points): 80 s on 4 vCPUs (Intel Xeon).", "r²SCAN single point (9 atoms, 588 k-points): 25 s on 4 vCPUs (AMD EPYC).", "Together these used 16 vCPU-minutes."]}}